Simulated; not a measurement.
{"formula": "CaVF6", "space_group": "P-1", "property": "band gap", "method": {"name": "HSE06, without phonons or spin–orbit coupling", "program": "dft", "known_error": "In our tests on 44 magnetic insulators of 3d metals, HSE06 missed the measured gap, mostly an edge of absorption, by 0.7 eV on average, and was usually too wide."}, "notes": ["The least direct gap is taken within one spin.", "HSE06's band edges were sought on its k-mesh, at points where the ground state's bands lie at or near their edges, and where its own levels pointed to a narrower gap. So a place that symmetry doesn't fix is usually taken from those bands, and is only rough.", "Excitations within a partly filled d shell can absorb light far below this gap.", "Coordinates of k are in the reciprocal axes of the conventional cell.", "The remaining notes are on the crystal's structure and ground state.", "The crystal's structure is within 0.1 Å of space group R-3.", "r²SCAN+U can choose the wrong magnetic order, or give one to a crystal that really has none.", "A U can give moments to a compound with one d electron that really has none, as it does the metal SrVO₃, and VO₂, whose ions really pair.", "With a U, an order of the d orbitals can distort a crystal far more than it really does."], "caution": "The crystal's structure or ground state is in some doubt; see the notes after the results.", "structure": {"cell": {"a": 5.362, "b": 5.362, "c": 5.699, "alpha": 62.45, "beta": 62.12, "gamma": 60.53}, "sites": [["Ca", "1a", 0, 0, 0], ["V", "1h", 0.5, 0.5, 0.5], ["F", "2i", 0.1621, 0.7211, 0.7267], ["F", "2i", 0.2832, 0.6158, 0.2721], ["F", "2i", 0.3909, 0.167, 0.7203]], "relaxed_in": "r²SCAN+U (U = 1 eV on V)", "starting_structure": "a calculated one from the Open Quantum Materials Database"}, "values": {"band_gap_eV": 3.33, "gap_type": "indirect", "valence_top_at": "zone-boundary point k = (0.5, 0.5, 0.5)", "conduction_bottom_at": "Γ", "least_direct_gap_eV": 3.37, "least_direct_gap_at": "near k = (0.11, 0.38, 0.43)", "sizes_of_the_largest_moments_within_atomic_spheres_μB": {"V": 0.78}}, "ground_state": {"method": "r²SCAN+U", "program": "dft", "energy_above_hull_meV_per_atom": 0, "band_gap_eV": 1.4, "magnetic_order": "ferromagnetic", "kind_of_order_is_decided_in_this_method": false}, "notes_on_the_results": {"notes": ["Both edges belong to the majority spin.", "The remaining notes are on the crystal's structure and ground state.", "The crystal's relaxation moved far from the starting structure.", "The crystal's relaxation began in space group Fm-3m with 8 atoms in the primitive cell, and didn't keep that symmetry.", "The magnetic order is undecided, since the lowest states are too close to rank with confidence.", "The gap depends on the order: in r²SCAN+U and on the same k-points, another state, with opposed spins and no net moment, has a gap that is 0.07 eV wider."]}, "run_times": {"this_property": ["HSE06 single point with band energies (8 atoms, 60 k-points, bands at 7 k-points, spin-polarised): 45 s on 16 vCPUs (AMD EPYC)."]}}